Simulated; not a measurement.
{"material": "amorphous SiO₂/largely crystalline HfO₂ with an oxide layer of 50% Mg and 50% Sr", "family": "dipole layers between amorphous silica and largely crystalline hafnia", "design": {"dopant": "Mg", "codopant": "Sr", "share": 50}, "added_cations_1e14_per_cm2": {"Mg": 3.63, "Sr": 3.63}, "method": "Learned potentials made this structure. NEP89 quenched the two films, and PET-MAD relaxed them, and then, with every mass set to 25 u, melted the middle of the stack at 5000 K, held it at 3200 K for 4.5 ps, cooled it to 1400 K in 9 ps and then to 100 K, and relaxed it. r²SCAN at 500 eV (PAW, Γ point, dipole correction) then relaxed it for up to 12 steps, towards 0.12 eV/Å. Atoms tagged 0 stayed where the potentials put them, and those tagged 2 moved as one body. The undoped stacks' and crystalline oxides' values were calculated beforehand in the DFT code, with the same PAW files. A threshold shift is the vacuum step of a blank, which is the same stack with a layer of HfO₂, less this stack's.", "check_against_measurements": "This method missed its check: for six elements, differences between mean shifts were 0.32 V off, where 0.25 was allowed and predicting no change gives 0.44. That supports a large change's direction, and not its size. The other quantities are unchecked. Measured with Sr alone, in other stacks: the most negative of five caps of unknown dose (Kirsch et al., Applied Physics Letters, 2008), whose shifts were 0.25 to 0.6 V in size (Sivasubramani et al., VLSI Symposium 2007).", "limits": "There is no silicon channel, gate metal or fixed charge, and the layer was put at the interface by hand. The potentials have no explicit long-range electrostatics. PET-MAD's energies favour large dipoles more than r²SCAN's do, so it probably exaggerates differences between layers. The slab's free faces can set its gap. The melt's height is fixed by an assumed volume for each oxide, which the added thickness mostly repeats.", "note": "This is one small glass. Its step scatters from glass to glass by 0.6 to 1.2 V, depending on the layer, so only the mean of many is a prediction. A state's shares are as the DFT code divides it among the atoms, and another division would give other shares.", "zero_of_the_shifts": "The blank only adds HfO₂ to HfO₂, which should shift nothing, yet its vacuum step lies 0.26 ± 0.05 V from that of the stack with no layer, for an unknown cause. So the zero of these shifts is unsure by about that much, and those from the blank were mostly more negative than the measured ones.", "threshold_shift_of_all_cells_V": {"mean": -0.717, "standard_error": 0.08, "cells": 128, "mean_from_the_stack_with_no_layer": -0.452}, "r2SCAN": {"vacuum_step_hafnia_less_silica_eV": -0.093, "slab_gap_eV": 4.123, "highest_filled_state_shares": {"O": 0.95, "Si": 0.0, "Hf": 0.04, "Mg": 0.0, "Sr": 0.01}, "lowest_empty_state_shares": {"O": 0.67, "Si": 0.16, "Hf": 0.08, "Mg": 0.05, "Sr": 0.04}, "threshold_shift_V": -1.803, "largest_force_left_eV_per_angstrom": 0.1, "dopants": {"Mg": {"effective_coordination_number": 4.37, "oxygen_bond_angstrom": 2.016, "share_of_its_oxygens_on_Si": 0.43, "share_of_its_oxygens_on_Hf": 0.86}, "Sr": {"effective_coordination_number": 5.59, "oxygen_bond_angstrom": 2.501, "share_of_its_oxygens_on_Si": 0.36, "share_of_its_oxygens_on_Hf": 0.77}}, "Si_O_Si_bridges": 43, "oxygens_on_one_Si": 10, "O_O_bonds": 0}, "structure_from_the_learned_potentials": {"cell_angstrom": [10.5, 10.5, 29.0], "elements": "O O O O Si Si O Si Si Si Si O O Si O O O O Si O O O Si O O O Si Si O Si Si Si Si O O O O Si O O O Si O Si O O O O Si O O O O O O Si Si O Si O O O O O Si O O O O Si O O Hf O O O O O O O O O O O O O O Hf O Hf O Hf O O Hf O O O O O Hf Hf O Hf O O O O O Hf O Hf Hf Hf O Hf O Hf O Hf O O O O O O Hf Hf Hf O Hf O O O Hf Hf Hf O O O O Hf Hf O Mg Sr Mg O Mg O O O O Mg O O Sr Sr Sr O", "tags": "1110011010111111010010010010010001010111011110111000001101001110101001011121111211222112221122121211212122222221122212121212111222121121211211121111111111111111", "positions_angstrom": [[1.773, 4.243, 11.476], [0.186, 6.153, 13.42], [0.712, 2.813, 13.707], [1.158, 9.436, 7.524], [10.282, 9.322, 8.33], [7.362, 7.154, 12.004], [1.173, 9.948, 14.611], [3.871, 9.848, 6.838], [9.957, 1.999, 13.073], [7.702, 5.45, 6.79], [4.296, 0.046, 9.619], [3.82, 7.124, 10.785], [0.48, 6.266, 10.548], [6.753, 5.807, 14.381], [1.398, 7.977, 11.98], [8.667, 2.843, 12.828], [6.388, 6.367, 6.59], [9.849, 9.37, 12.527], [8.786, 3.986, 9.183], [4.925, 8.612, 6.668], [10.383, 4.087, 9.443], [4.45, 1.598, 9.16], [5.206, 7.167, 7.351], [8.166, 0.324, 10.994], [5.641, 7.363, 8.916], [8.546, 9.056, 5.75], [2.957, 7.505, 12.114], [4.771, 2.083, 7.646], [7.656, 3.997, 6.055], [1.121, 4.855, 10.119], [1.164, 9.407, 5.912], [3.706, 4.853, 8.246], [9.131, 0.048, 6.153], [4.74, 4.946, 9.529], [3.899, 6.18, 7.311], [8.061, 3.926, 10.614], [9.299, 10.493, 7.783], [7.423, 3.58, 12.097], [5.833, 10.109, 9.796], [7.122, 8.533, 11.266], [9.624, 7.906, 7.87], [9.72, 10.358, 11.225], [2.973, 6.321, 13.184], [6.747, 10.059, 11.14], [3.566, 0.127, 11.07], [0.422, 7.996, 5.504], [3.61, 0.829, 13.634], [6.344, 6.162, 11.188], [5.157, 6.424, 10.145], [3.931, 3.467, 7.415], [6.352, 2.299, 7.514], [4.395, 0.877, 6.603], [0.125, 0.099, 5.447], [2.744, 9.601, 5.653], [3.74, 8.739, 12.86], [10.136, 9.81, 14.108], [9.46, 7.758, 6.234], [8.946, 6.936, 11.822], [7.792, 2.586, 6.861], [8.871, 6.288, 6.014], [6.088, 2.802, 11.914], [5.801, 10.44, 12.404], [9.333, 8.749, 15.013], [8.246, 1.367, 5.871], [4.194, 10.275, 12.6], [8.867, 2.793, 8.072], [10.489, 1.22, 11.704], [2.251, 5.004, 8.945], [7.91, 5.144, 8.395], [0.072, 6.941, 11.965], [3.472, 9.816, 8.426], [10.359, 9.59, 9.938], [2.14, 2.404, 18.011], [3.463, 4.106, 17.668], [1.526, 9.394, 23.551], [8.566, 7.617, 17.716], [0.417, 6.139, 19.237], [8.765, 0.196, 17.483], [5.629, 9.313, 19.41], [6.769, 5.895, 23.553], [3.149, 9.398, 19.958], [0.519, 7.068, 16.478], [1.841, 7.643, 21.734], [9.584, 9.398, 23.501], [9.58, 5.902, 23.508], [2.872, 7.589, 17.825], [0.859, 3.93, 18.157], [5.621, 0.646, 23.122], [4.371, 4.153, 21.541], [8.213, 5.899, 22.031], [3.401, 3.636, 13.785], [1.679, 5.941, 17.604], [4.371, 0.646, 21.536], [7.097, 4.148, 21.738], [7.362, 5.899, 17.74], [7.096, 0.647, 21.737], [4.718, 9.502, 15.608], [4.327, 5.906, 23.499], [8.324, 5.886, 19.807], [0.841, 1.081, 18.715], [5.625, 4.147, 23.125], [4.746, 0.556, 19.402], [7.095, 7.647, 21.74], [4.623, 3.994, 19.419], [1.844, 0.646, 21.733], [9.623, 0.647, 21.547], [9.583, 2.397, 23.502], [6.77, 9.397, 23.553], [1.842, 4.149, 21.728], [2.959, 9.395, 22.017], [4.328, 9.398, 23.49], [9.553, 7.654, 19.473], [4.4, 0.833, 16.099], [0.378, 0.645, 23.128], [9.622, 4.149, 21.548], [5.621, 7.646, 23.126], [7.82, 5.982, 15.615], [0.379, 4.146, 23.129], [6.079, 4.444, 18.146], [0.376, 7.644, 23.132], [8.48, 9.367, 19.988], [1.525, 5.892, 23.552], [5.74, 0.714, 17.555], [1.526, 2.399, 23.545], [8.757, 4.407, 17.669], [3.128, 2.479, 19.797], [4.092, 4.029, 15.628], [2.962, 5.897, 22.02], [8.211, 9.397, 22.03], [4.328, 2.398, 23.49], [9.514, 0.486, 19.261], [6.77, 2.397, 23.549], [5.751, 7.072, 18.071], [0.204, 9.08, 18.659], [8.213, 2.397, 22.028], [9.738, 4.283, 19.333], [2.96, 2.398, 22.015], [2.2, 5.184, 15.603], [8.837, 2.406, 19.695], [9.624, 7.644, 21.547], [3.554, 5.834, 19.87], [1.765, 4.708, 13.61], [4.318, 7.71, 19.333], [4.37, 7.645, 21.538], [1.886, 1.335, 14.408], [2.949, 7.968, 15.24], [9.636, 6.758, 15.106], [5.402, 2.56, 15.69], [1.934, 9.813, 18.587], [3.284, 0.534, 17.855], [9.557, 0.846, 14.167], [7.264, 4.791, 13.225], [2.653, 2.137, 16.014], [9.855, 8.95, 16.888], [5.712, 2.305, 19.662], [5.323, 5.528, 15.071], [6.709, 9.142, 17.119], [3.895, 2.852, 11.536], [7.312, 2.433, 17.446], [6.861, 7.229, 13.547]]}, "structure_after_r2SCAN": {"cell_angstrom": [10.5, 10.5, 29.0], "elements": "O O O O Si Si O Si Si Si Si O O Si O O O O Si O O O Si O O O Si Si O Si Si Si Si O O O O Si O O O Si O Si O O O O Si O O O O O O Si Si O Si O O O O O Si O O O O Si O O Hf O O O O O O O O O O O O O O Hf O Hf O Hf O O Hf O O O O O Hf Hf O Hf O O O O O Hf O Hf Hf Hf O Hf O Hf O Hf O O O O O O Hf Hf Hf O Hf O O O Hf Hf Hf O O O O Hf Hf O Mg Sr Mg O Mg O O O O Mg O O Sr Sr Sr O", "tags": "1110011010111111010010010010010001010111011110111000001101001110101001011121111211222112221122121211212122222221122212121212111222121121211211121111111111111111", "positions_angstrom": [[1.878, 4.001, 11.405], [0.352, 5.835, 13.431], [0.933, 2.554, 13.775], [1.158, 9.436, 7.524], [10.282, 9.322, 8.33], [7.468, 7.079, 11.944], [1.115, 9.921, 14.732], [3.871, 9.848, 6.838], [10.134, 1.874, 13.075], [7.702, 5.45, 6.79], [4.364, 0.015, 9.605], [3.786, 7.068, 10.704], [0.607, 6.135, 10.624], [6.99, 5.622, 14.274], [1.427, 7.828, 12.115], [9.022, 2.936, 12.743], [6.388, 6.367, 6.59], [9.899, 9.281, 12.492], [8.786, 3.986, 9.183], [4.925, 8.612, 6.668], [10.38, 4.048, 9.461], [4.45, 1.598, 9.16], [5.206, 7.167, 7.351], [8.276, 0.271, 10.92], [5.641, 7.363, 8.916], [8.546, 9.056, 5.75], [2.984, 7.357, 12.104], [4.771, 2.083, 7.646], [7.656, 3.997, 6.055], [1.175, 4.72, 10.139], [1.164, 9.407, 5.912], [3.706, 4.853, 8.246], [9.131, 0.048, 6.153], [4.779, 4.922, 9.501], [3.899, 6.18, 7.311], [8.016, 3.862, 10.566], [9.299, 10.493, 7.783], [7.602, 3.352, 12.069], [5.919, 10.092, 9.727], [7.37, 8.43, 11.102], [9.624, 7.906, 7.87], [9.811, 10.282, 11.213], [3.14, 6.083, 13.051], [6.888, 9.95, 11.04], [3.706, 0.028, 11.086], [0.422, 7.996, 5.504], [3.855, 0.527, 13.703], [6.352, 6.153, 11.162], [5.164, 6.413, 10.13], [3.931, 3.467, 7.415], [6.352, 2.299, 7.514], [4.395, 0.877, 6.603], [0.125, 0.099, 5.447], [2.744, 9.601, 5.653], [3.848, 8.543, 12.818], [10.142, 9.708, 14.075], [9.46, 7.758, 6.234], [9.044, 6.752, 11.901], [7.792, 2.586, 6.861], [8.871, 6.288, 6.014], [6.402, 2.357, 11.918], [5.964, 10.144, 12.35], [9.481, 8.516, 14.934], [8.246, 1.367, 5.871], [4.367, 10.062, 12.565], [8.867, 2.793, 8.072], [10.632, 1.105, 11.696], [2.251, 5.004, 8.945], [7.91, 5.144, 8.395], [0.166, 6.72, 12.059], [3.472, 9.816, 8.426], [10.444, 9.534, 9.921], [2.783, 2.084, 17.847], [4.126, 3.756, 17.453], [2.269, 9.049, 23.275], [9.257, 7.261, 17.381], [1.043, 5.828, 19.008], [9.454, -0.048, 17.226], [6.34, 8.987, 19.089], [7.512, 5.551, 23.278], [3.872, 9.065, 19.675], [1.129, 6.868, 16.256], [2.584, 7.299, 21.458], [10.327, 9.054, 23.225], [10.323, 5.558, 23.232], [3.513, 7.285, 17.598], [1.52, 3.613, 17.977], [6.364, 0.301, 22.846], [5.114, 3.808, 21.265], [8.956, 5.554, 21.756], [3.666, 3.399, 13.562], [2.241, 5.7, 17.384], [5.114, 0.301, 21.26], [7.84, 3.803, 21.462], [7.975, 5.599, 17.556], [7.838, 0.302, 21.462], [5.427, 9.223, 15.275], [5.07, 5.561, 23.223], [8.965, 5.576, 19.53], [1.53, 0.73, 18.511], [6.368, 3.803, 22.849], [5.448, 0.219, 19.097], [7.838, 7.303, 21.464], [5.307, 3.64, 19.169], [2.587, 0.301, 21.458], [10.366, 0.302, 21.272], [10.326, 2.052, 23.226], [7.513, 9.053, 23.278], [2.584, 3.805, 21.452], [3.702, 9.05, 21.742], [5.071, 9.054, 23.215], [10.192, 7.361, 19.168], [4.985, 0.514, 15.808], [1.121, 0.301, 22.853], [10.365, 3.805, 21.273], [6.364, 7.302, 22.85], [8.152, 5.695, 15.402], [1.122, 3.802, 22.853], [6.759, 4.122, 17.927], [1.119, 7.3, 22.856], [9.154, 9.04, 19.703], [2.268, 5.547, 23.276], [6.388, 0.413, 17.207], [2.269, 2.054, 23.269], [9.437, 4.147, 17.342], [3.854, 2.106, 19.56], [4.492, 3.637, 15.405], [3.704, 5.552, 21.744], [8.954, 9.053, 21.754], [5.071, 2.053, 23.214], [10.193, 0.176, 19.01], [7.512, 2.052, 23.273], [6.369, 6.793, 17.694], [0.875, 8.773, 18.396], [8.956, 2.052, 21.752], [10.366, 3.965, 19.05], [3.703, 2.054, 21.74], [2.62, 4.823, 15.481], [9.51, 2.094, 19.419], [10.366, 7.299, 21.272], [4.286, 5.505, 19.6], [1.993, 4.439, 13.57], [5.017, 7.39, 19.067], [5.113, 7.301, 21.262], [2.143, 1.089, 14.432], [4.09, 7.343, 15.129], [9.978, 6.541, 15.2], [5.902, 2.288, 15.357], [2.636, 9.431, 18.311], [3.933, 0.196, 17.568], [9.489, 0.733, 14.065], [7.249, 4.593, 13.074], [3.19, 1.893, 15.846], [10.665, 8.801, 16.552], [6.422, 1.954, 19.351], [5.566, 5.345, 14.984], [7.448, 8.87, 16.758], [4.258, 2.925, 11.36], [7.97, 2.123, 17.128], [6.957, 7.082, 13.492]]}, "run_times": ["melt and quench of 2 cells with the learned potential PET-MAD, 64 runs (160 atoms): 1,977 to 6,755 s each on 4 vCPUs (AMD EPYC, Intel Xeon).", "r²SCAN relaxation, 128 runs (160 atoms): 87 to 1,146 s each on 16 vCPUs (AMD EPYC, Intel Xeon).", "HSE06 single point, 4 runs (160 atoms): 406 to 487 s each on 16 vCPUs (AMD EPYC)."]}